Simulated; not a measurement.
{"series": "recombinative desorption, as the reaction changes (crystal: Si; face: (110); cover of the other sites: H; site: two top atoms that face each other across a trough; site's atoms: Ge and Ge)", "what_changes": "the reaction", "about": "These values are gathered from the members' own records, and the series may have further members that aren't given here. A pair of members is compared in the methods that have both. The methods disagree on it if two put it in opposite orders, each by more than any stated margin, and it's otherwise too close to tell if one is within that margin. Signs are counted likewise. A percentage is null where the mean size is within the margin. Agreement between methods doesn't show that they're right.", "quantities": [{"quantity": "the barrier from the lowest earlier minimum on the surface to the saddle, in eV", "methods_and_checks": [{"for": ["Br* + H* → HBr(g), at two top atoms that face each other across a trough (Ge–Br and Ge–H)", "Cl* + H* → HCl(g), at two top atoms that face each other across a trough (Ge–Cl and Ge–H)", "F* + H* → HF(g), at two top atoms that face each other across a trough (Ge–F and Ge–H)", "H* + H* → H₂(g), at two top atoms that face each other across a trough (Ge–H and Ge–H)", "I* + H* → HI(g), at two top atoms that face each other across a trough (Ge–I and Ge–H)"], "about": "Plane-wave PAW DFT on slabs in the DFT code, with no zero-point terms. A learned potential proposed the structures, r²SCAN+rVV10 converged them, and any other method is a single point on those. This sort of step missed our check against measurements. Against 6 measured barriers to the desorption of H₂ from Si, Ge and diamond, and of HCl and HBr from Ge, with zero-point terms added and the lowest of our mechanisms for each, r²SCAN+rVV10 was off by 0.33 eV on average (15% of their mean size), and too high in 4. On the same structures the error was 0.34 eV (15%) in HSE06-D3(BJ), 0.43 eV (19%) in rev-vdW-DF2, 0.49 eV (21%) in RPBE. Of 8 differences over 0.3 eV between those cases, r²SCAN+rVV10 had the right sign in 8, and was off by 0.63 eV (39%) on average. Most of the references rest on desorption peaks with an assumed prefactor, and are uncertain by about 15%. The largest misses, on diamond, are each for one mechanism. RPBE has no dispersion term, so can put a state that dispersion binds, as it does a large adsorbed molecule, far too high. The methods' agreement is therefore also counted without it."}, {"for": ["CH₃* + H* → CH₄(g), at two top atoms that face each other across a trough (Ge–CH₃ and Ge–H)"], "about": "Plane-wave PAW DFT on slabs in the DFT code, with no zero-point terms. A learned potential proposed the structures, r²SCAN+rVV10 converged them, and any other method is a single point on those. This sort of step missed our check against measurements. Against 6 measured barriers to the desorption of H₂ from Si, Ge and diamond, and of HCl and HBr from Ge, with zero-point terms added and the lowest of our mechanisms for each, r²SCAN+rVV10 was off by 0.33 eV on average (15% of their mean size), and too high in 4. On the same structures the error was 0.34 eV (15%) in HSE06-D3(BJ), 0.43 eV (19%) in rev-vdW-DF2, 0.49 eV (21%) in RPBE. Of 8 differences over 0.3 eV between those cases, r²SCAN+rVV10 had the right sign in 8, and was off by 0.63 eV (39%) on average. Most of the references rest on desorption peaks with an assumed prefactor, and are uncertain by about 15%. The largest misses, on diamond, are each for one mechanism. RPBE has no dispersion term, so can put a state that dispersion binds, as it does a large adsorbed molecule, far too high. The methods' agreement is therefore also counted without it. A value “on a cluster” is a hybrid's on the slab, corrected to the named method on a cluster that is cut from it, and so isn't independent of that hybrid's."}], "members": [{"member": "Br* + H* → HBr(g), at two top atoms that face each other across a trough (Ge–Br and Ge–H)", "note": "No path was found."}, {"member": "CH₃* + H* → CH₄(g), at two top atoms that face each other across a trough (Ge–CH₃ and Ge–H)", "note": "Its own record lists a doubt.", "r²SCAN+rVV10": 2.4, "CCSD(T) on a cluster": 2.81, "HSE06-D3(BJ)": 2.48, "rev-vdW-DF2": 2.17, "RPBE": 2.21, "ωB97M-V on a cluster": 2.78}, {"member": "Cl* + H* → HCl(g), at two top atoms that face each other across a trough (Ge–Cl and Ge–H)", "note": "No path was found."}, {"member": "F* + H* → HF(g), at two top atoms that face each other across a trough (Ge–F and Ge–H)", "r²SCAN+rVV10": 1.91, "HSE06-D3(BJ)": 1.86, "rev-vdW-DF2": 1.68, "RPBE": 1.65}, {"member": "H* + H* → H₂(g), at two top atoms that face each other across a trough (Ge–H and Ge–H)", "r²SCAN+rVV10": 1.84, "HSE06-D3(BJ)": 1.85, "rev-vdW-DF2": 1.69, "RPBE": 1.68}, {"member": "I* + H* → HI(g), at two top atoms that face each other across a trough (Ge–I and Ge–H)", "note": "The path rises with no saddle."}], "agreement": {"margin": 0.03, "all methods but CCSD(T) on a cluster and RPBE and ωB97M-V on a cluster": {"on_each_member's_sign": {"agree": 3, "disagree": 0}, "on_each_pair's_order": {"agree": 2, "disagree": 0, "too_close_to_tell": 1}}, "all methods": {"on_each_member's_sign": {"agree": 3, "disagree": 0}, "on_each_pair's_order": {"agree": 2, "disagree": 0, "too_close_to_tell": 1}}, "HSE06-D3(BJ) against r²SCAN+rVV10": {"on_each_member's_sign": {"agree": 3, "disagree": 0}, "on_each_pair's_order": {"agree": 2, "disagree": 0, "too_close_to_tell": 1}, "mean_difference": 0.0133, "mean_absolute_difference_as_percent_of_the_mean_size": 2.3, "mean_absolute_difference_in_changes_between_members_as_percent_of_their_mean_size": 23.2}, "rev-vdW-DF2 against r²SCAN+rVV10": {"on_each_member's_sign": {"agree": 3, "disagree": 0}, "on_each_pair's_order": {"agree": 2, "disagree": 0, "too_close_to_tell": 1}, "mean_difference": -0.203, "mean_absolute_difference_as_percent_of_the_mean_size": 9.9, "mean_absolute_difference_in_changes_between_members_as_percent_of_their_mean_size": 14.3}, "RPBE against r²SCAN+rVV10": {"on_each_member's_sign": {"agree": 3, "disagree": 0}, "on_each_pair's_order": {"agree": 2, "disagree": 0, "too_close_to_tell": 1}, "mean_difference": -0.203, "mean_absolute_difference_as_percent_of_the_mean_size": 9.9, "mean_absolute_difference_in_changes_between_members_as_percent_of_their_mean_size": 17.9}}}, {"quantity": "the largest rise on the whole way from the reactants to the products, any desorption included, in eV", "methods_and_checks": [{"for": ["Br* + H* → HBr(g), at two top atoms that face each other across a trough (Ge–Br and Ge–H)", "Cl* + H* → HCl(g), at two top atoms that face each other across a trough (Ge–Cl and Ge–H)", "F* + H* → HF(g), at two top atoms that face each other across a trough (Ge–F and Ge–H)", "H* + H* → H₂(g), at two top atoms that face each other across a trough (Ge–H and Ge–H)", "I* + H* → HI(g), at two top atoms that face each other across a trough (Ge–I and Ge–H)"], "about": "Plane-wave PAW DFT on slabs in the DFT code, with no zero-point terms. A learned potential proposed the structures, r²SCAN+rVV10 converged them, and any other method is a single point on those. This sort of step missed our check against measurements. Against 6 measured barriers to the desorption of H₂ from Si, Ge and diamond, and of HCl and HBr from Ge, with zero-point terms added and the lowest of our mechanisms for each, r²SCAN+rVV10 was off by 0.33 eV on average (15% of their mean size), and too high in 4. On the same structures the error was 0.34 eV (15%) in HSE06-D3(BJ), 0.43 eV (19%) in rev-vdW-DF2, 0.49 eV (21%) in RPBE. Of 8 differences over 0.3 eV between those cases, r²SCAN+rVV10 had the right sign in 8, and was off by 0.63 eV (39%) on average. Most of the references rest on desorption peaks with an assumed prefactor, and are uncertain by about 15%. The largest misses, on diamond, are each for one mechanism. RPBE has no dispersion term, so can put a state that dispersion binds, as it does a large adsorbed molecule, far too high. The methods' agreement is therefore also counted without it."}, {"for": ["CH₃* + H* → CH₄(g), at two top atoms that face each other across a trough (Ge–CH₃ and Ge–H)"], "about": "Plane-wave PAW DFT on slabs in the DFT code, with no zero-point terms. A learned potential proposed the structures, r²SCAN+rVV10 converged them, and any other method is a single point on those. This sort of step missed our check against measurements. Against 6 measured barriers to the desorption of H₂ from Si, Ge and diamond, and of HCl and HBr from Ge, with zero-point terms added and the lowest of our mechanisms for each, r²SCAN+rVV10 was off by 0.33 eV on average (15% of their mean size), and too high in 4. On the same structures the error was 0.34 eV (15%) in HSE06-D3(BJ), 0.43 eV (19%) in rev-vdW-DF2, 0.49 eV (21%) in RPBE. Of 8 differences over 0.3 eV between those cases, r²SCAN+rVV10 had the right sign in 8, and was off by 0.63 eV (39%) on average. Most of the references rest on desorption peaks with an assumed prefactor, and are uncertain by about 15%. The largest misses, on diamond, are each for one mechanism. RPBE has no dispersion term, so can put a state that dispersion binds, as it does a large adsorbed molecule, far too high. The methods' agreement is therefore also counted without it. A value “on a cluster” is a hybrid's on the slab, corrected to the named method on a cluster that is cut from it, and so isn't independent of that hybrid's."}], "members": [{"member": "Br* + H* → HBr(g), at two top atoms that face each other across a trough (Ge–Br and Ge–H)", "note": "No path was found."}, {"member": "CH₃* + H* → CH₄(g), at two top atoms that face each other across a trough (Ge–CH₃ and Ge–H)", "note": "Its own record lists a doubt.", "r²SCAN+rVV10": 2.4, "CCSD(T) on a cluster": 2.81, "HSE06-D3(BJ)": 2.48, "rev-vdW-DF2": 2.17, "RPBE": 2.21, "ωB97M-V on a cluster": 2.78}, {"member": "Cl* + H* → HCl(g), at two top atoms that face each other across a trough (Ge–Cl and Ge–H)", "note": "No path was found."}, {"member": "F* + H* → HF(g), at two top atoms that face each other across a trough (Ge–F and Ge–H)", "r²SCAN+rVV10": 2.11, "HSE06-D3(BJ)": 1.99, "rev-vdW-DF2": 1.98, "RPBE": 1.7}, {"member": "H* + H* → H₂(g), at two top atoms that face each other across a trough (Ge–H and Ge–H)", "r²SCAN+rVV10": 1.84, "HSE06-D3(BJ)": 1.85, "rev-vdW-DF2": 1.69, "RPBE": 1.68}, {"member": "I* + H* → HI(g), at two top atoms that face each other across a trough (Ge–I and Ge–H)", "note": "No saddle was found.", "r²SCAN+rVV10": 2.66, "HSE06-D3(BJ)": 2.83, "rev-vdW-DF2": 2.53, "RPBE": 2.0}], "agreement": {"margin": 0.03, "all methods but CCSD(T) on a cluster and RPBE and ωB97M-V on a cluster": {"on_each_member's_sign": {"agree": 4, "disagree": 0}, "on_each_pair's_order": {"agree": 6, "disagree": 0}}, "all methods": {"on_each_member's_sign": {"agree": 4, "disagree": 0}, "on_each_pair's_order": {"agree": 4, "disagree": 1, "too_close_to_tell": 1}}, "HSE06-D3(BJ) against r²SCAN+rVV10": {"on_each_member's_sign": {"agree": 4, "disagree": 0}, "on_each_pair's_order": {"agree": 6, "disagree": 0}, "mean_difference": 0.035, "mean_absolute_difference_as_percent_of_the_mean_size": 4.2, "mean_absolute_difference_in_changes_between_members_as_percent_of_their_mean_size": 34.2}, "rev-vdW-DF2 against r²SCAN+rVV10": {"on_each_member's_sign": {"agree": 4, "disagree": 0}, "on_each_pair's_order": {"agree": 6, "disagree": 0}, "mean_difference": -0.16, "mean_absolute_difference_as_percent_of_the_mean_size": 7.1, "mean_absolute_difference_in_changes_between_members_as_percent_of_their_mean_size": 11.6}, "RPBE against r²SCAN+rVV10": {"on_each_member's_sign": {"agree": 4, "disagree": 0}, "on_each_pair's_order": {"agree": 4, "disagree": 1, "too_close_to_tell": 1}, "mean_difference": -0.355, "mean_absolute_difference_as_percent_of_the_mean_size": 15.8, "mean_absolute_difference_in_changes_between_members_as_percent_of_their_mean_size": 62.5}}}, {"quantity": "the reaction energy, in eV", "methods_and_checks": [{"for": ["Br* + H* → HBr(g), at two top atoms that face each other across a trough (Ge–Br and Ge–H)", "Cl* + H* → HCl(g), at two top atoms that face each other across a trough (Ge–Cl and Ge–H)", "F* + H* → HF(g), at two top atoms that face each other across a trough (Ge–F and Ge–H)", "H* + H* → H₂(g), at two top atoms that face each other across a trough (Ge–H and Ge–H)", "I* + H* → HI(g), at two top atoms that face each other across a trough (Ge–I and Ge–H)"], "about": "Plane-wave PAW DFT on slabs in the DFT code, with no zero-point terms. A learned potential proposed the structures, r²SCAN+rVV10 converged them, and any other method is a single point on those. This sort of step missed our check against measurements. Against 6 measured barriers to the desorption of H₂ from Si, Ge and diamond, and of HCl and HBr from Ge, with zero-point terms added and the lowest of our mechanisms for each, r²SCAN+rVV10 was off by 0.33 eV on average (15% of their mean size), and too high in 4. On the same structures the error was 0.34 eV (15%) in HSE06-D3(BJ), 0.43 eV (19%) in rev-vdW-DF2, 0.49 eV (21%) in RPBE. Of 8 differences over 0.3 eV between those cases, r²SCAN+rVV10 had the right sign in 8, and was off by 0.63 eV (39%) on average. Most of the references rest on desorption peaks with an assumed prefactor, and are uncertain by about 15%. The largest misses, on diamond, are each for one mechanism. RPBE has no dispersion term, so can put a state that dispersion binds, as it does a large adsorbed molecule, far too high. The methods' agreement is therefore also counted without it."}, {"for": ["CH₃* + H* → CH₄(g), at two top atoms that face each other across a trough (Ge–CH₃ and Ge–H)"], "about": "Plane-wave PAW DFT on slabs in the DFT code, with no zero-point terms. A learned potential proposed the structures, r²SCAN+rVV10 converged them, and any other method is a single point on those. This sort of step missed our check against measurements. Against 6 measured barriers to the desorption of H₂ from Si, Ge and diamond, and of HCl and HBr from Ge, with zero-point terms added and the lowest of our mechanisms for each, r²SCAN+rVV10 was off by 0.33 eV on average (15% of their mean size), and too high in 4. On the same structures the error was 0.34 eV (15%) in HSE06-D3(BJ), 0.43 eV (19%) in rev-vdW-DF2, 0.49 eV (21%) in RPBE. Of 8 differences over 0.3 eV between those cases, r²SCAN+rVV10 had the right sign in 8, and was off by 0.63 eV (39%) on average. Most of the references rest on desorption peaks with an assumed prefactor, and are uncertain by about 15%. The largest misses, on diamond, are each for one mechanism. RPBE has no dispersion term, so can put a state that dispersion binds, as it does a large adsorbed molecule, far too high. The methods' agreement is therefore also counted without it. A value “on a cluster” is a hybrid's on the slab, corrected to the named method on a cluster that is cut from it, and so isn't independent of that hybrid's."}], "members": [{"member": "Br* + H* → HBr(g), at two top atoms that face each other across a trough (Ge–Br and Ge–H)", "r²SCAN+rVV10": 2.57, "HSE06-D3(BJ)": 2.67, "rev-vdW-DF2": 2.45, "RPBE": 1.96}, {"member": "CH₃* + H* → CH₄(g), at two top atoms that face each other across a trough (Ge–CH₃ and Ge–H)", "note": "Its own record lists a doubt.", "r²SCAN+rVV10": 1.29, "HSE06-D3(BJ)": 1.37, "rev-vdW-DF2": 1.2, "RPBE": 0.75}, {"member": "Cl* + H* → HCl(g), at two top atoms that face each other across a trough (Ge–Cl and Ge–H)", "r²SCAN+rVV10": 2.4, "HSE06-D3(BJ)": 2.45, "rev-vdW-DF2": 2.29, "RPBE": 1.85}, {"member": "F* + H* → HF(g), at two top atoms that face each other across a trough (Ge–F and Ge–H)", "r²SCAN+rVV10": 2.11, "HSE06-D3(BJ)": 1.99, "rev-vdW-DF2": 1.98, "RPBE": 1.7}, {"member": "H* + H* → H₂(g), at two top atoms that face each other across a trough (Ge–H and Ge–H)", "r²SCAN+rVV10": 1.74, "HSE06-D3(BJ)": 1.8, "rev-vdW-DF2": 1.59, "RPBE": 1.42}, {"member": "I* + H* → HI(g), at two top atoms that face each other across a trough (Ge–I and Ge–H)", "r²SCAN+rVV10": 2.66, "HSE06-D3(BJ)": 2.83, "rev-vdW-DF2": 2.53, "RPBE": 2.0}], "agreement": {"margin": 0.03, "all methods but RPBE": {"on_each_member's_sign": {"agree": 6, "disagree": 0}, "on_each_pair's_order": {"agree": 15, "disagree": 0}}, "all methods": {"on_each_member's_sign": {"agree": 6, "disagree": 0}, "on_each_pair's_order": {"agree": 15, "disagree": 0}}, "HSE06-D3(BJ) against r²SCAN+rVV10": {"on_each_member's_sign": {"agree": 6, "disagree": 0}, "on_each_pair's_order": {"agree": 15, "disagree": 0}, "mean_difference": 0.0567, "mean_absolute_difference_as_percent_of_the_mean_size": 4.5, "mean_absolute_difference_in_changes_between_members_as_percent_of_their_mean_size": 16.8}, "rev-vdW-DF2 against r²SCAN+rVV10": {"on_each_member's_sign": {"agree": 6, "disagree": 0}, "on_each_pair's_order": {"agree": 15, "disagree": 0}, "mean_difference": -0.122, "mean_absolute_difference_as_percent_of_the_mean_size": 5.7, "mean_absolute_difference_in_changes_between_members_as_percent_of_their_mean_size": 3.8}, "RPBE against r²SCAN+rVV10": {"on_each_member's_sign": {"agree": 6, "disagree": 0}, "on_each_pair's_order": {"agree": 15, "disagree": 0}, "mean_difference": -0.515, "mean_absolute_difference_as_percent_of_the_mean_size": 24.2, "mean_absolute_difference_in_changes_between_members_as_percent_of_their_mean_size": 24.0}}}]}